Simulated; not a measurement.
{"material": "amorphous Ba₀.₇Sc₀.₃O₁.₁₅ on GaN", "family": "amorphous insulators on GaN and silicon carbide", "design": {"channel": "GaN", "host": "Ba", "guest": "Sc", "share": 0.3, "nitrogen": 0}, "what": "one cell of amorphous Ba₀.₇Sc₀.₃O₁.₁₅", "formula": "Ba32Sc14O53", "method": "Quenched from the melt with the learned potential PET-MAD, which also gave the vibrations, and relaxed with its cell in r²SCAN (our DFT code). The gap with vibrations is from one snapshot, so its difference from the gap at rest is noisy. A gap is at Γ. It passes over one filled level for every 20 anions, and up to as many empty ones that are spread over fewer than ten atoms. Our DFT code is version 0.2.0, and VASP is version 6.6.1, in our patched build r10. PET-MAD gives forces in two ways, as the gradient of its energy and by a quicker direct prediction, which needn't agree with it. This cell was quenched with the gradient, and the glasses in the method's own check against measurements with the direct forces. The optical permittivity is from r²SCAN in VASP.", "check_against_measurements": {"summary": "Barriers for holes were compared with 18 photoemission values from three groups, mostly of simple oxides on GaN. A change of insulator within one group's values was 0.63 eV off, against 1.03 eV for predicting no change, but among the metal oxides alone it was hardly better than predicting no change. Barriers for electrons failed the same check (1.6 eV off, no better than no change), and oxynitrides, the interface's own dipole and the other properties are unchecked.", "properties": {"barrier for holes": {"bar": "missed, with an error in a change of 0.63 eV, where 0.5 was allowed and predicting no change gives 1.03", "least_change_taken_as_resolved": "0.65 eV"}}, "failed": {"barrier for electrons": "an error in a change of 1.63 eV, against a bar of 0.50 and 1.60 for predicting no change"}}, "known_limit": "Against 12 measured cases on GaN and SiC, ten of this method's conduction edges were within about 0.8 eV, as often high as low. MgO's was about 3 eV too low, and that of an oxide of Al and Ti 1.5 eV too high. So a change in the barrier for electrons between insulators was no better than predicting none.", "caveats": ["By our own rule, a cell is partly crystallised if its cations' strongest Bragg peak is over half a perfect crystal's. Glassy ones have 0.15 to 0.4 of it, and some lie between.", "The hybrid's gaps of these glasses can miss those of real films by about 2 eV either way. Silica's is 9.9 eV against a measured 8.9 (Afanas'ev and Stesmans, 2000), and MgO's barriers on GaN are 2.3 eV for holes and 0.1 for electrons, against a measured 1.2 and 2.8 (Supardan and colleagues, 2019)."], "quench_ps": 13.8, "partly_crystallised": false, "density_g_cm3": 4.811, "optical_permittivity_zz": 3.577, "gap_ev": {"r2scan": 3.142, "hse06": 4.025, "dielectric_dependent_pbe0": 4.991, "dielectric_dependent_pbe0_with_vibrations": 4.768}, "cations": {"Ba": {"anions_around": 5.219, "median_bond_angstrom": 2.694}, "Sc": {"anions_around": 4.357, "median_bond_angstrom": 2.02}}, "largest_force_left_ev_angstrom": 0.043, "structure_from_learned_potential": {"lattice_angstrom": [[12.621, 0.0, 0.0], [0.0, 12.621, 0.0], [0.0, 0.0, 12.621]], "sites_fractional": [["O", 0.0608, 0.8764, 0.6588], ["Ba", 0.2363, 0.8755, 0.2933], ["Ba", 0.442, 0.5351, 0.1937], ["O", 0.8177, 0.8487, 0.6028], ["O", 0.0123, 0.4618, 0.9663], ["Sc", 0.3765, 0.5235, 0.8551], ["O", 0.4767, 0.4118, 0.8142], ["Ba", 0.611, 0.243, 0.598], ["Sc", 0.0786, 0.8009, 0.0419], ["O", 0.6014, 0.4821, 0.3112], ["Ba", 0.4974, 0.0076, 0.0908], ["O", 0.4218, 0.1642, 0.6283], ["Sc", 0.849, 0.4182, 0.4385], ["O", 0.9767, 0.3052, 0.4568], ["O", 0.2439, 0.1236, 0.3766], ["Ba", 0.8865, 0.6152, 0.9624], ["O", 0.5591, 0.1584, 0.956], ["O", 0.612, 0.9519, 0.2616], ["Ba", 0.013, 0.6717, 0.2762], ["O", 0.7618, 0.4966, 0.1042], ["Sc", 0.2328, 0.0443, 0.9967], ["Ba", 0.4926, 0.7511, 0.669], ["O", 0.2913, 0.5166, 0.3101], ["O", 0.9205, 0.4712, 0.5759], ["Ba", 0.9326, 0.6717, 0.5494], ["O", 0.8439, 0.5642, 0.3648], ["Sc", 0.1111, 0.1975, 0.4405], ["O", 0.8152, 0.3334, 0.3076], ["Ba", 0.3282, 0.3231, 0.6837], ["Sc", 0.8847, 0.186, 0.3036], ["Ba", 0.9528, 0.0593, 0.0251], ["Ba", 0.5589, 0.7774, 0.3751], ["O", 0.0667, 0.4815, 0.2245], ["O", 0.8002, 0.9292, 0.9313], ["O", 0.6983, 0.6941, 0.8582], ["O", 0.3367, 0.626, 0.7382], ["O", 0.343, 0.8965, 0.6865], ["Ba", 0.647, 0.2826, 0.2142], ["O", 0.2492, 0.3039, 0.2091], ["O", 0.296, 0.0607, 0.1476], ["O", 0.9215, 0.6335, 0.7517], ["Ba", 0.203, 0.7774, 0.5795], ["Ba", 0.3528, 0.2806, 0.0178], ["O", 0.13, 0.5681, 0.5577], ["Sc", 0.7311, 0.5539, 0.2488], ["Ba", 0.1037, 0.552, 0.7749], ["Ba", 0.6168, 0.3479, 0.9314], ["O", 0.4595, 0.4022, 0.5143], ["Ba", 0.3906, 0.2675, 0.3742], ["Ba", 0.7486, 0.1186, 0.8478], ["O", 0.9378, 0.7692, 0.103], ["Ba", 0.093, 0.2887, 0.8886], ["O", 0.256, 0.4325, 0.8976], ["O", 0.192, 0.3474, 0.4526], ["Ba", 0.9266, 0.8299, 0.7869], ["Sc", 0.1805, 0.4128, 0.3015], ["O", 0.5971, 0.8408, 0.0142], ["O", 0.1162, 0.9376, 0.967], ["O", 0.5541, 0.6283, 0.5197], ["O", 0.7472, 0.0915, 0.6464], ["Ba", 0.7627, 0.5046, 0.7085], ["Ba", 0.9092, 0.233, 0.6517], ["O", 0.3622, 0.799, 0.4314], ["Ba", 0.9284, 0.3712, 0.1267], ["O", 0.3979, 0.612, 0.9843], ["Ba", 0.9604, 0.9549, 0.487], ["O", 0.3574, 0.9533, 0.9575], ["Ba", 0.7568, 0.8668, 0.1457], ["Ba", 0.5982, 0.6405, 0.017], ["Sc", 0.6526, 0.0418, 0.3793], ["Ba", 0.2956, 0.7862, 0.8864], ["Ba", 0.387, 0.0062, 0.5142], ["Ba", 0.3295, 0.5626, 0.4987], ["O", 0.0665, 0.1126, 0.5603], ["O", 0.5961, 0.9463, 0.4991], ["O", 0.0804, 0.8108, 0.4064], ["Sc", 0.1866, 0.1576, 0.2118], ["Ba", 0.1346, 0.0432, 0.7348], ["O", 0.612, 0.9149, 0.7525], ["O", 0.961, 0.1369, 0.8355], ["Ba", 0.4446, 0.0511, 0.8032], ["O", 0.6676, 0.6904, 0.2114], ["O", 0.5703, 0.1741, 0.3775], ["O", 0.1712, 0.7476, 0.1529], ["O", 0.4989, 0.3747, 0.1093], ["Ba", 0.1794, 0.5484, 0.058], ["Sc", 0.0723, 0.4183, 0.5499], ["O", 0.741, 0.3156, 0.7694], ["O", 0.7119, 0.4106, 0.5249], ["O", 0.1239, 0.1615, 0.0627], ["Sc", 0.6761, 0.8476, 0.8819], ["O", 0.2643, 0.147, 0.8747], ["O", 0.1073, 0.3515, 0.6857], ["Sc", 0.5852, 0.485, 0.4693], ["Sc", 0.6995, 0.9467, 0.6214], ["O", 0.0434, 0.155, 0.2966], ["O", 0.8399, 0.1749, 0.1539], ["O", 0.8089, 0.0701, 0.3776], ["O", 0.1006, 0.6969, 0.9294]]}, "structure_after_r2scan": {"lattice_angstrom": [[12.739, 0.092, -0.029], [0.092, 12.661, 0.046], [-0.029, 0.046, 12.567]], "sites_fractional": [["O", 0.0695, 0.8708, 0.6587], ["Ba", 0.2281, 0.8918, 0.2837], ["Ba", 0.4407, 0.532, 0.1967], ["O", 0.8227, 0.8479, 0.6079], ["O", 0.0113, 0.4651, 0.9723], ["Sc", 0.3738, 0.5216, 0.8583], ["O", 0.4701, 0.4045, 0.8237], ["Ba", 0.6074, 0.2458, 0.5975], ["Sc", 0.0772, 0.8036, 0.0413], ["O", 0.606, 0.4843, 0.3093], ["Ba", 0.4952, 0.0066, 0.0872], ["O", 0.4213, 0.1629, 0.627], ["Sc", 0.8501, 0.4176, 0.4408], ["O", 0.9802, 0.3083, 0.463], ["O", 0.2376, 0.1231, 0.3697], ["Ba", 0.8848, 0.6178, 0.965], ["O", 0.5578, 0.1548, 0.9501], ["O", 0.6069, 0.9528, 0.2578], ["Ba", 0.0146, 0.677, 0.2784], ["O", 0.7656, 0.501, 0.106], ["Sc", 0.2323, 0.0505, 0.9926], ["Ba", 0.4966, 0.7472, 0.6761], ["O", 0.3057, 0.5084, 0.327], ["O", 0.9197, 0.4707, 0.579], ["Ba", 0.9336, 0.67, 0.5516], ["O", 0.8464, 0.561, 0.362], ["Sc", 0.1071, 0.2001, 0.438], ["O", 0.817, 0.3249, 0.3146], ["Ba", 0.3173, 0.3048, 0.7095], ["Sc", 0.8812, 0.1788, 0.2948], ["Ba", 0.9535, 0.0598, 0.0219], ["Ba", 0.5476, 0.7794, 0.3685], ["O", 0.0763, 0.4895, 0.2302], ["O", 0.8026, 0.9233, 0.9279], ["O", 0.6938, 0.6874, 0.8571], ["O", 0.3359, 0.6219, 0.7379], ["O", 0.3493, 0.889, 0.6848], ["Ba", 0.6471, 0.2853, 0.2208], ["O", 0.2501, 0.3093, 0.2096], ["O", 0.2985, 0.0716, 0.1406], ["O", 0.921, 0.6336, 0.754], ["Ba", 0.2078, 0.7765, 0.5639], ["Ba", 0.3574, 0.2821, 0.019], ["O", 0.1263, 0.5678, 0.5585], ["Sc", 0.732, 0.5589, 0.2485], ["Ba", 0.1039, 0.5537, 0.7759], ["Ba", 0.6193, 0.3437, 0.9339], ["O", 0.4716, 0.3959, 0.5135], ["Ba", 0.3883, 0.2635, 0.3842], ["Ba", 0.7466, 0.1124, 0.8442], ["O", 0.9386, 0.7738, 0.1045], ["Ba", 0.0868, 0.2919, 0.8935], ["O", 0.2527, 0.4332, 0.8989], ["O", 0.1916, 0.3453, 0.4569], ["Ba", 0.9352, 0.829, 0.7885], ["Sc", 0.1883, 0.4168, 0.3082], ["O", 0.5981, 0.8418, 0.0083], ["O", 0.1188, 0.9405, 0.9676], ["O", 0.5398, 0.6277, 0.517], ["O", 0.7472, 0.0888, 0.6407], ["Ba", 0.7662, 0.5033, 0.7117], ["Ba", 0.907, 0.2317, 0.6517], ["O", 0.3563, 0.8246, 0.4166], ["Ba", 0.9337, 0.3773, 0.1397], ["O", 0.3939, 0.6114, 0.9859], ["Ba", 0.9588, 0.9545, 0.4905], ["O", 0.3527, 0.9549, 0.9524], ["Ba", 0.7552, 0.8691, 0.1441], ["Ba", 0.594, 0.6419, 0.0184], ["Sc", 0.6526, 0.0379, 0.3766], ["Ba", 0.2879, 0.7895, 0.8794], ["Ba", 0.3914, 0.0041, 0.5111], ["Ba", 0.3332, 0.5416, 0.523], ["O", 0.0643, 0.1121, 0.5577], ["O", 0.6003, 0.9399, 0.4955], ["O", 0.0784, 0.8176, 0.4039], ["Sc", 0.187, 0.165, 0.2093], ["Ba", 0.1339, 0.0421, 0.7326], ["O", 0.6154, 0.914, 0.7505], ["O", 0.9632, 0.1325, 0.8316], ["Ba", 0.447, 0.0454, 0.7996], ["O", 0.6664, 0.6951, 0.2108], ["O", 0.5712, 0.1713, 0.3801], ["O", 0.1693, 0.7485, 0.1517], ["O", 0.502, 0.3741, 0.1098], ["Ba", 0.1786, 0.5515, 0.0585], ["Sc", 0.0711, 0.417, 0.5533], ["O", 0.7418, 0.312, 0.7714], ["O", 0.7136, 0.4151, 0.5266], ["O", 0.1219, 0.1637, 0.0592], ["Sc", 0.6802, 0.8427, 0.8784], ["O", 0.264, 0.155, 0.8672], ["O", 0.106, 0.3519, 0.6913], ["Sc", 0.5869, 0.487, 0.4673], ["Sc", 0.7018, 0.9438, 0.6194], ["O", 0.0406, 0.1665, 0.2901], ["O", 0.8378, 0.1799, 0.1446], ["O", 0.8089, 0.0578, 0.3641], ["O", 0.0969, 0.7009, 0.9277]]}, "run_times": ["r²SCAN and HSE06 on the channel's crystal in our DFT code (4 atoms): 11 s on 16 vCPUs (Intel Xeon).", "melt and quench of the insulator on the channel with PET-MAD, 10 runs (276 atoms): 623 to 1,453 s each on 16 vCPUs (AMD EPYC, Intel Xeon).", "r²SCAN relaxation of the stack in our DFT code, 10 runs (366 atoms): 510 to 2,183 s each on 16 vCPUs (AMD EPYC, Intel Xeon).", "melt, quench and vibrations of the glass with PET-MAD, on its energy's gradient, 6 runs (99 atoms): 2,671 to 3,011 s each on 4 vCPUs (AMD EPYC).", "r²SCAN relaxation of the glass in our DFT code, 6 runs (99 atoms): 139 to 672 s each on 16 vCPUs (AMD EPYC, Intel Xeon).", "levels of the glass in our DFT code, once with HSE06 and twice with dielectric-dependent PBE0, 6 runs (99 atoms): 360 to 432 s each on 16 vCPUs (AMD EPYC)."]}